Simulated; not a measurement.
{"formula": "AcHfIrO6", "space_group": "P312", "property": "electric field gradients and quadrupole couplings", "method": {"name": "r²SCAN", "program": "dft", "known_error": "These runs use the DFT code's usual PAW data, as the ground state did."}, "notes": ["The gradients are for atoms at rest. Vzz is the tensor's principal value of largest size. A coupling is the size of eQVzz/h, for the isotope's tabulated quadrupole moment Q (Stone, IAEA, INDC(NDS)-0833, 2021).", "Spin–orbit coupling is left out, which can move the gradients at and beside Hf and Ir. In our tests it moved some heavy elements' by next to nothing, and Bi's in Bi₂Se₃ by over half.", "We haven't compared a gradient at Ac with measurement, so the known error doesn't cover it.", "The gradient at Ir depends on how its open d shell is filled, which spin–orbit coupling, left out here, can change. In our tests on four salts of Fe with nearly degenerate d orbitals, the splittings were mostly 1.6 to 3 times too large.", "The remaining notes are on the crystal's structure and ground state.", "The magnetic orders were compared without spin–orbit coupling, which is strong on Ir, and can change which is lowest.", "r²SCAN can choose the wrong magnetic order, or give one to a crystal that really has none."], "caution": "The crystal's structure or ground state is in some doubt; see the notes after the results.", "values": {"sites": {"Ac": {"Vzz_1e21_V_per_m2": -25.3, "asymmetry": 0.13}, "Hf": {"Vzz_1e21_V_per_m2": 11.8, "asymmetry": 0.6, "isotope": "177Hf", "quadrupole_coupling_size_MHz": 962, "highest_NQR_line_MHz": 198}, "Ir": {"Vzz_1e21_V_per_m2": 21.7, "asymmetry": 0.08, "Vzz_axis": "towards a neighbouring O", "isotope": "191Ir", "quadrupole_coupling_size_MHz": 429, "highest_NQR_line_MHz": 215}, "O": {"Vzz_1e21_V_per_m2": 9.01, "asymmetry": 0.26, "isotope": "17O", "quadrupole_coupling_size_MHz": 5.58, "highest_NQR_line_MHz": 1.65}}}, "structure": {"cell": {"a": 5.333, "c": 5.417}, "sites": [["Ac", "1a", 0, 0, 0], ["Hf", "1d", "1/3", "2/3", 0.5], ["Ir", "1f", "2/3", "1/3", 0.5], ["O", "6l", 0.3766, 0.0152, 0.707]], "relaxed_in": "r²SCAN", "starting_structure": "a calculated one from the Alexandria database"}, "ground_state": {"method": "r²SCAN", "program": "dft", "energy_above_hull_meV_per_atom": 72, "magnetic_order": "antiferromagnetic"}, "notes_on_the_results": {"notes": ["By Löwdin's projections in the DFT code, Ir's d orbitals hold 6.74 electrons, and dxy + dx²−y² − (dxz + dyz)/2 − dz² is +0.51, with z along the axis of Vzz. These counts move charge from anions to cations, so they compare only between sites with like neighbours, and to about 0.03 electron. A positive imbalance makes Vzz more positive, but uneven p orbitals, which aren't counted, often outweigh it.", "The gradient at Ir is less sure than the known error says.", "The gradients are those of the magnetic state, whose order, uneven filling of the orbitals or slight distortion can give a site a gradient or an asymmetry that the structure's symmetry forbids. Where it makes a site's atoms differ, the largest is given. Vzz runs from +6.18 to +9.01 at O. An NQR line leaves out the hyperfine field of that order, which would split it.", "The remaining notes are on the crystal's structure and ground state.", "A distortion to a lower symmetry strains the crystal by up to 1.1% and shifts atoms by up to 0.06 Å, which is averaged out in the structure that is given.", "Without a U, the gap in r²SCAN of a compound with moments on an open d shell can be several times too narrow.", "By the formula's charges, its Ir has four 5d electrons, and in an octahedron spin–orbit coupling usually leaves such an ion with no moment (J = 0). So the real crystal may well have no moments on Ir, and no order of them. In our tests K₂OsBr₆ and Ba₂YIrO₆ kept their moments even with the coupling, though both are really non-magnetic (Warzanowski et al., doi:10.1103/PhysRevB.108.125120, 2023; and Hammerath et al., arXiv:1707.06027, 2017)."]}, "run_times": {"this_property": ["r²SCAN single point with electric field gradients (18 atoms, 147 k-points, spin-polarised): 2.8 min on 4 vCPUs (Intel Xeon).", "r²SCAN single point (18 atoms, 147 k-points, spin-polarised): 1.7 min on 16 vCPUs (Intel Xeon).", "Together these used 38 vCPU-minutes."]}}